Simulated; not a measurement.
{"formula": "EuPdPb2", "space_group": "Cmcm", "property": "electric field gradients and quadrupole couplings", "method": {"name": "r²SCAN", "program": "our DFT code", "known_error": "In our tests on 74 crystals, none a known magnet or with a U, 83 quadrupole couplings lay typically 10% from the measured ones, but small ones can be far off, and in four salts with nearly degenerate d orbitals Fe's Mössbauer splittings were mostly 1.6 to 3 times too large."}, "notes": ["The gradients are for atoms at rest. Vzz is the tensor's principal value of largest size. A coupling is the size of eQVzz/h, for the isotope's tabulated quadrupole moment Q (Stone, IAEA, INDC(NDS)-0833, 2021).", "Spin–orbit coupling is left out, which can move the gradients at and beside Eu and Pb. In our tests it moved some heavy elements' by next to nothing, and Bi's in Bi₂Se₃ by over half.", "The gradient at Pd is what is left of large parts that cancel. In our repeats of gradients over 0.3 × 10²¹ V/m² that passed our other checks, our DFT code's and VASP's sizes differed by over a quarter at 3 of 36 sites of Pd and 12 of 55 of Pt.", "We haven't compared a gradient at Eu with measurement, so the known error doesn't cover it.", "We haven't compared a gradient at Pb with measurement, so the known error doesn't cover it.", "The gradients are those of the magnetic state, whose order, uneven filling of the orbitals or slight distortion can give a site a gradient or an asymmetry that the structure's symmetry forbids. Where it makes a site's atoms differ, the largest is given. An NQR line leaves out the hyperfine field of that order, which would split it.", "The remaining notes are on the crystal's structure and ground state.", "r²SCAN puts Eu's filled 4f levels too high, which narrows the gap of a compound of divalent Eu or closes it, and its volume can be 5% too small.", "r²SCAN can choose the wrong magnetic order in a metal."], "caution": "Some of these results are doubtful; see the notes after them.", "structure": {"cell": {"a": 4.608, "b": 11.674, "c": 7.723}, "sites": [["Eu", "4c", 0, 0.0726, 0.25], ["Pd", "4c", 0, 0.8013, 0.25], ["Pb", "8f", 0, 0.3575, 0.0443]], "relaxed_in": "r²SCAN", "starting_structure": "a calculated one from the Open Quantum Materials Database"}, "values": {"sites": {"Eu": {"Vzz_1e21_V_per_m2": -6.43, "asymmetry": 0.48, "Vzz_axis": "along b (towards a neighbouring Pd)", "isotope": "151Eu", "quadrupole_coupling_size_MHz": 140, "highest_NQR_line_MHz": 40.5}, "Pd": {"Vzz_1e21_V_per_m2": -3.17, "asymmetry": 0.67, "isotope": "105Pd", "quadrupole_coupling_size_MHz": 50.6, "highest_NQR_line_MHz": 14.1}, "Pb": {"Vzz_1e21_V_per_m2": 26.8, "asymmetry": 0.65}}}, "ground_state": {"method": "r²SCAN", "program": "our DFT code", "energy_above_hull_meV_per_atom": 0, "magnetic_order": "antiferromagnetic", "kind_of_order_is_decided_in_this_method": false}, "notes_on_the_results": {"notes": ["At Pd and Pb, a coarser mesh of k-points may change the gradient by up to a quarter, or by 0.04 × 10²¹ V/m² where it is small.", "The remaining notes are on the crystal's structure and ground state.", "The magnetic order is undecided, since the lowest states are too close to rank with confidence.", "In its magnetic order, a distortion strains the crystal by up to 0.3%, which is averaged out in the structure that is given.", "Spin–orbit coupling takes the ground state's density of states at the Fermi level from 0.45 to 0.58 per eV per atom."]}, "run_times": {"this_property": ["Our DFT code, r²SCAN single point with electric field gradients, 2 runs (16 atoms, spin-polarised): 55 s (288 k-points) and 92 s (480 k-points) on 16 vCPUs (AMD EPYC)."]}}